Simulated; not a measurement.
{"formula": "AgAlTe2", "space_group": "I-42d", "property": "an insulator's quasiparticle gap, as photoemission measures it", "method": {"name": "G₀W₀, starting from the crystal as relaxed in r²SCAN+rVV10", "program": "dft", "settings": {"start": "r²SCAN"}, "as_run": ["G₀W₀ from r²SCAN, by the DFT code, on the structure that r²SCAN+rVV10 relaxed in the DFT code, with the screening's full dependence on frequency and without spin–orbit coupling or phonons."], "by_quantity": ["band gap, least direct gap: G₀W₀ from r²SCAN"], "in_general": "One step of many-body perturbation theory corrects a starting functional's band edges for screened exchange and correlation. Excitons, phonons and spin–orbit coupling, which usually lower absorption edges, are left out. Started from r²SCAN it averaged 0.1 eV above 24 simple solids' measured gaps, and started from HSE06 0.3, scattering by 0.2. From r²SCAN, shallow filled d levels left gaps too narrow, by 1.4 eV in CuCl and 0.5 in ZnO, probably partly because our basis is incomplete. The DFT code calculates the quasiparticle levels. Our own scripts extrapolate them in plane waves and k-points, interpolate the corrections onto the crystal's denser bands, and for heavy atoms may estimate spin–orbit coupling from its effect in r²SCAN."}, "notes": ["G₀W₀ from r²SCAN, by the DFT code, on the structure that r²SCAN+rVV10 relaxed in the DFT code, with the screening's full dependence on frequency and without spin–orbit coupling or phonons."], "structure": {"cell": {"a": 6.344, "c": 12.019}, "sites": [["Ag", "4a", 0, 0, 0], ["Al", "4b", 0, 0, 0.5], ["Te", "8d", 0.2706, 0.25, 0.125]], "relaxed_in": "r²SCAN+rVV10", "starting_structure": "a measured one from the Crystallography Open Database"}, "values": {"band_gap_by_G₀W₀_from_r²SCAN_in_eV": 2.31, "least_direct_gap_by_G₀W₀_from_r²SCAN_in_eV": 2.31, "excess_of_the_least_direct_gap_over_the_band_gap_by_G₀W₀_from_r²SCAN_in_eV": 0}, "notes_on_the_results": {"notes": ["Band gap by G₀W₀: 2.31 eV, direct, at Γ.", "In r²SCAN without rVV10, G₀W₀'s two edge states lie 1.74 eV apart. With bare exact exchange in place of r²SCAN's exchange and correlation they would lie 7.6 eV apart, so screening takes back 5.3 eV. The quasiparticles' weights Z are 0.78 at the top and 0.80 at the bottom.", "Convergence: 32 k-points, with the screening and the empty bands cut off at 100 eV, give an unconverged 2.24 eV. Extrapolating the mesh, from 16 and 32 points, changes that by 0.00 eV. Extrapolating the basis, by runs with harder PAW files and cutoffs of up to 260 eV on a coarser mesh, and by a remainder that is fitted to higher cutoffs in small cells, changes it by +0.07 eV. The numerical error is about ±0.06 eV, mostly from the basis."], "on_the_method": {"caveats": ["The numerical error is about ±0.06 eV, mostly from the basis."], "uncertainty_of_the_calculation": {"band gap": "0.06 eV"}}}, "run_times": {"this_calculation": ["G₀W₀@r²SCAN quasiparticle energies with their ground state, 5 runs (8 atoms): from 10 s (4 k-points, 603 bands, 100 eV screening cutoff) to 60 s (32 k-points, 603 bands, 100 eV screening cutoff) on 4 vCPUs (AMD EPYC), summing to 2.5 min.", "G₀W₀@r²SCAN quasiparticle energies with their ground state (8 atoms, 4 k-points, 2,365 bands, 260 eV screening cutoff): 65 s on 16 vCPUs (Intel Xeon).", "r²SCAN+rVV10 single point with band energies, 2 runs (8 atoms, 36 k-points): 5 s (bands at 1 k-point) and 6 s (bands at 5 k-points) on 4 vCPUs (AMD EPYC).", "r²SCAN single point, 2 runs (8 atoms): 4 s (36 k-points) and 7 s (147 k-points) on 4 vCPUs (AMD EPYC).", "r²SCAN single point with band energies, 3 runs (8 atoms, 36 k-points): from 4 s (bands at 1 k-point) to 15 s (bands at 49 k-points) on 4 vCPUs (AMD EPYC), summing to 25 s.", "r²SCAN+SOC single point with band energies (8 atoms, 36 k-points, with a search for the band edges over many further k-points): 34 s on 16 vCPUs (Intel Xeon).", "Together these used 40 vCPU-minutes."]}}